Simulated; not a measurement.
{"material": "amorphous SiO₂/largely crystalline HfO₂ with an oxide layer of 75% Y and 25% Rb", "family": "dipole layers between amorphous silica and largely crystalline hafnia", "design": {"dopant": "Y", "codopant": "Rb", "share": 25}, "added_cations_1e14_per_cm2": {"Rb": 1.81, "Y": 5.44}, "method": "Learned potentials made this structure. NEP89 quenched the two films, and PET-MAD relaxed them, and then, with every mass set to 25 u, melted the middle of the stack at 5000 K, held it at 3200 K for 4.5 ps, cooled it to 1400 K in 9 ps and then to 100 K, and relaxed it. r²SCAN at 500 eV (PAW, Γ point, dipole correction) then relaxed it for up to 12 steps, towards 0.12 eV/Å. Atoms tagged 0 stayed where the potentials put them, and those tagged 2 moved as one body. The undoped stacks' and crystalline oxides' values were calculated beforehand in the DFT code, with the same PAW files. A threshold shift is the vacuum step of a blank, which is the same stack with a layer of HfO₂, less this stack's.", "check_against_measurements": "This method missed its check: for six elements, differences between mean shifts were 0.32 V off, where 0.25 was allowed and predicting no change gives 0.44. That supports a large change's direction, and not its size. The other quantities are unchecked. No measured shift was compared for Rb. Measured with Y alone, in other stacks: −0.14 V for 0.1 nm of its oxide, and −0.22 V for 0.7 nm (Zheng et al., IEEE Transactions on Electron Devices, 2022).", "limits": "There is no silicon channel, gate metal or fixed charge, and the layer was put at the interface by hand. The potentials have no explicit long-range electrostatics. PET-MAD's energies favour large dipoles more than r²SCAN's do, so it probably exaggerates differences between layers. The slab's free faces can set its gap. The melt's height is fixed by an assumed volume for each oxide, which the added thickness mostly repeats.", "note": "This is one small glass. Its step scatters from glass to glass by 0.6 to 1.2 V, depending on the layer, so only the mean of many is a prediction. A state's shares are as the DFT code divides it among the atoms, and another division would give other shares.", "zero_of_the_shifts": "The blank only adds HfO₂ to HfO₂, which should shift nothing, yet its vacuum step lies 0.26 ± 0.05 V from that of the stack with no layer, for an unknown cause. So the zero of these shifts is unsure by about that much, and those from the blank were mostly more negative than the measured ones.", "threshold_shift_of_all_cells_V": {"mean": -1.014, "standard_error": 0.09, "cells": 125, "mean_from_the_stack_with_no_layer": -0.749}, "r2SCAN": {"vacuum_step_hafnia_less_silica_eV": -0.133, "slab_gap_eV": 4.094, "highest_filled_state_shares": {"O": 0.95, "Si": 0.0, "Hf": 0.03, "Y": 0.01, "Rb": 0.0}, "lowest_empty_state_shares": {"O": 0.68, "Si": 0.14, "Hf": 0.06, "Y": 0.08, "Rb": 0.04}, "threshold_shift_V": -0.958, "largest_force_left_eV_per_angstrom": 0.102, "dopants": {"Rb": {"effective_coordination_number": 5.14, "oxygen_bond_angstrom": 2.92, "share_of_its_oxygens_on_Si": 0.58, "share_of_its_oxygens_on_Hf": 0.58}, "Y": {"effective_coordination_number": 5.29, "oxygen_bond_angstrom": 2.276, "share_of_its_oxygens_on_Si": 0.16, "share_of_its_oxygens_on_Hf": 0.84}}, "Si_O_Si_bridges": 44, "oxygens_on_one_Si": 8, "O_O_bonds": 0}, "structure_from_the_learned_potentials": {"cell_angstrom": [10.5, 10.5, 30.0], "elements": "O O O Si O O Si Si O O O O O O Si O O Si Si O O O Si O O Si Si Si Si O O O Si Si O O O O O O O O O Si O Si O O O O O O Si Si Si O Si O Si O Si O O Si O Si Si O O O O O O O Hf Hf O O O Hf O O O Hf O Hf Hf O O O O Hf O Hf O O Hf O Hf O Hf O O Hf O Hf O O O O O O Hf O O O O Hf Hf Hf O O O O O Hf O Hf O O O Hf Hf Hf O O Hf O Hf O O O O O O O O Y O Y O O Y Rb O Y Rb O O Y O Y", "tags": "010101000100110001111001111100000010100001110011001100111000000011110011212111122111122221111111211112222122122221112211222111121211211221221121111111111111111111", "positions_angstrom": [[1.491, 1.993, 9.106], [1.909, 4.408, 10.244], [9.067, 2.102, 5.6], [7.561, 6.516, 13.034], [9.126, 8.83, 7.758], [7.437, 0.272, 16.046], [10.117, 4.784, 8.482], [3.852, 3.66, 6.769], [1.049, 8.034, 7.825], [4.565, 8.322, 10.792], [8.272, 7.332, 5.758], [5.706, 0.946, 8.327], [7.678, 2.1, 10.089], [0.426, 10.08, 9.309], [5.2, 6.271, 7.384], [8.322, 10.027, 5.563], [3.523, 3.583, 8.33], [0.901, 0.851, 10.167], [2.232, 5.721, 11.174], [5.002, 3.533, 14.873], [4.301, 7.701, 13.478], [2.605, 4.09, 5.857], [10.39, 8.672, 8.761], [2.171, 0.483, 11.138], [8.781, 6.464, 11.978], [8.627, 1.94, 11.477], [6.401, 0.022, 11.68], [9.986, 6.374, 10.944], [1.323, 4.971, 6.232], [8.034, 4.657, 5.954], [4.728, 7.453, 6.378], [4.507, 6.543, 8.831], [7.152, 0.854, 9.079], [3.943, 8.838, 6.674], [2.458, 7.037, 10.188], [4.949, 4.838, 6.68], [9.83, 5.001, 10.045], [9.481, 3.463, 7.778], [6.614, 1.457, 5.882], [8.233, 0.871, 7.86], [0.058, 4.29, 5.492], [6.952, 10.17, 10.167], [3.074, 2.03, 13.117], [3.719, 7.791, 9.507], [1.112, 4.947, 7.86], [1.286, 8.006, 6.212], [10.066, 1.318, 10.996], [3.666, 2.52, 10.571], [4.82, 10.1, 6.247], [6.773, 6.34, 7.645], [8.921, 3.171, 12.452], [10.04, 7.701, 10.015], [9.26, 3.594, 6.161], [5.319, 1.043, 6.737], [2.587, 3.137, 9.543], [7.694, 7.631, 14.176], [3.437, 1.39, 11.728], [9.29, 6.03, 7.843], [9.034, 8.709, 6.134], [0.013, 8.662, 5.484], [8.076, 6.075, 6.761], [2.578, 8.879, 5.824], [1.52, 6.485, 5.735], [8.101, 0.973, 6.237], [6.258, 9.188, 12.531], [5.253, 7.945, 12.231], [4.104, 7.24, 15.052], [3.33, 5.266, 12.219], [3.565, 8.89, 8.253], [4.25, 2.17, 6.341], [4.939, 0.715, 11.73], [7.57, 0.967, 12.379], [6.872, 5.389, 23.809], [9.504, 3.315, 19.894], [4.16, 5.626, 23.909], [1.417, 8.513, 19.452], [8.976, 9.552, 19.285], [1.901, 4.166, 20.405], [8.66, 5.982, 19.271], [4.277, 1.724, 23.949], [8.184, 0.275, 23.951], [0.292, 4.198, 17.798], [6.68, 3.989, 20.42], [6.472, 5.726, 19.311], [4.721, 4.416, 18.825], [6.942, 7.317, 23.123], [1.378, 3.582, 22.34], [5.239, 7.339, 24.342], [10.458, 3.507, 23.928], [0.039, 1.594, 18.179], [5.392, 6.341, 15.67], [9.379, 4.164, 14.235], [9.4, 5.718, 15.728], [7.418, 9.958, 17.804], [8.36, 1.254, 21.58], [2.128, 1.214, 16.271], [9.535, 9.097, 23.744], [2.607, 7.027, 21.015], [3.207, 5.673, 19.716], [4.745, 6.9, 19.263], [9.689, 1.065, 19.946], [8.001, 8.075, 24.516], [8.287, 6.2, 21.978], [9.15, 5.126, 23.503], [5.668, 1.973, 22.516], [8.734, 7.845, 20.351], [2.691, 2.133, 22.867], [4.871, 5.414, 22.094], [0.82, 10.249, 20.443], [2.306, 5.039, 23.346], [2.955, 0.016, 24.108], [8.46, 9.03, 22.034], [6.362, 3.895, 22.361], [2.907, 4.07, 16.75], [3.437, 9.642, 21.778], [5.914, 0.243, 20.578], [10.234, 6.786, 23.989], [4.15, 8.953, 23.579], [4.969, 4.393, 16.679], [4.976, 8.977, 20.161], [4.608, 3.674, 24.424], [5.468, 0.034, 24.069], [7.995, 3.314, 23.407], [6.78, 7.707, 20.05], [0.134, 7.207, 20.532], [7.578, 6.628, 15.932], [1.228, 8.972, 17.602], [9.362, 1.818, 23.286], [7.869, 1.347, 18.731], [0.183, 0.369, 23.896], [6.893, 5.201, 17.404], [1.886, 2.467, 17.671], [6.804, 0.134, 22.443], [10.455, 5.041, 19.713], [2.879, 6.172, 15.091], [2.854, 7.367, 23.805], [1.664, 0.237, 22.375], [3.247, 9.144, 19.235], [1.27, 6.844, 22.597], [5.775, 8.788, 22.176], [0.35, 1.848, 21.755], [0.026, 5.095, 21.921], [0.812, 8.813, 22.712], [3.867, 8.566, 15.878], [6.236, 6.654, 12.08], [0.801, 6.136, 11.856], [8.614, 2.863, 15.471], [1.139, 5.674, 16.388], [1.694, 6.303, 18.578], [6.636, 1.978, 15.104], [0.824, 4.206, 14.594], [7.821, 8.094, 17.132], [8.738, 3.128, 17.751], [10.312, 10.319, 15.603], [7.562, 5.133, 13.882], [5.521, 2.003, 19.194], [5.826, 4.39, 10.581], [5.5, 9.95, 18.245], [6.079, 2.692, 17.117], [2.977, 3.997, 14.019], [3.405, 1.648, 18.648], [3.243, 10.043, 17.245]]}, "structure_after_r2SCAN": {"cell_angstrom": [10.5, 10.5, 30.0], "elements": "O O O Si O O Si Si O O O O O O Si O O Si Si O O O Si O O Si Si Si Si O O O Si Si O O O O O O O O O Si O Si O O O O O O Si Si Si O Si O Si O Si O O Si O Si Si O O O O O O O Hf Hf O O O Hf O O O Hf O Hf Hf O O O O Hf O Hf O O Hf O Hf O Hf O O Hf O Hf O O O O O O Hf O O O O Hf Hf Hf O O O O O Hf O Hf O O O Hf Hf Hf O O Hf O Hf O O O O O O O O Y O Y O O Y Rb O Y Rb O O Y O Y", "tags": "010101000100110001111001111100000010100001110011001100111000000011110011212111122111122221111111211112222122122221112211222111121211211221221121111111111111111111", "positions_angstrom": [[1.491, 1.993, 9.106], [1.895, 4.416, 10.213], [9.067, 2.102, 5.6], [7.534, 6.552, 12.928], [9.126, 8.83, 7.758], [7.389, 0.143, 15.823], [10.117, 4.784, 8.482], [3.852, 3.66, 6.769], [1.049, 8.034, 7.825], [4.581, 8.422, 10.719], [8.272, 7.332, 5.758], [5.706, 0.946, 8.327], [7.675, 2.101, 10.049], [0.408, 10.093, 9.273], [5.2, 6.271, 7.384], [8.322, 10.027, 5.563], [3.523, 3.583, 8.33], [0.907, 0.84, 10.142], [2.262, 5.707, 11.159], [4.959, 3.443, 14.643], [4.27, 7.587, 13.294], [2.605, 4.09, 5.857], [10.39, 8.672, 8.761], [2.181, 0.415, 11.077], [8.862, 6.499, 12.02], [8.634, 1.946, 11.414], [6.408, 0.032, 11.652], [10.021, 6.38, 10.941], [1.323, 4.971, 6.232], [8.034, 4.657, 5.954], [4.728, 7.453, 6.378], [4.507, 6.543, 8.831], [7.152, 0.854, 9.079], [3.943, 8.838, 6.674], [2.495, 7.041, 10.203], [4.949, 4.838, 6.68], [9.836, 5.015, 10.042], [9.481, 3.463, 7.778], [6.614, 1.457, 5.882], [8.233, 0.871, 7.86], [0.058, 4.29, 5.492], [6.982, 10.156, 10.154], [3.015, 1.932, 13.075], [3.732, 7.797, 9.494], [1.112, 4.947, 7.86], [1.286, 8.006, 6.212], [10.076, 1.3, 10.989], [3.633, 2.501, 10.564], [4.82, 10.1, 6.247], [6.773, 6.34, 7.645], [8.868, 3.233, 12.302], [10.053, 7.714, 10.018], [9.26, 3.594, 6.161], [5.319, 1.043, 6.737], [2.582, 3.142, 9.536], [7.586, 7.632, 14.1], [3.421, 1.341, 11.687], [9.29, 6.03, 7.843], [9.034, 8.709, 6.134], [0.013, 8.662, 5.484], [8.076, 6.075, 6.761], [2.578, 8.879, 5.824], [1.52, 6.485, 5.735], [8.101, 0.973, 6.237], [6.209, 9.236, 12.54], [5.264, 7.976, 12.133], [4.003, 7.174, 14.874], [3.332, 5.178, 12.19], [3.565, 8.89, 8.253], [4.25, 2.17, 6.341], [4.973, 0.772, 11.68], [7.586, 0.979, 12.336], [6.727, 5.226, 23.535], [9.402, 3.181, 19.656], [4.015, 5.464, 23.635], [1.294, 8.345, 19.167], [8.832, 9.44, 19.035], [1.779, 4.017, 20.145], [8.52, 5.825, 19.007], [4.132, 1.561, 23.674], [8.039, 0.112, 23.677], [0.166, 4.098, 17.541], [6.54, 3.808, 20.146], [6.352, 5.578, 19.098], [4.578, 4.268, 18.582], [6.797, 7.154, 22.848], [1.233, 3.42, 22.065], [5.094, 7.176, 24.068], [10.313, 3.344, 23.654], [-0.1, 1.478, 17.915], [5.246, 6.234, 15.507], [9.248, 4.173, 14.127], [9.26, 5.713, 15.562], [7.268, 9.892, 17.597], [8.228, 1.084, 21.308], [1.962, 1.116, 16.002], [9.39, 8.934, 23.47], [2.478, 6.912, 20.757], [3.107, 5.522, 19.518], [4.615, 6.757, 18.981], [9.577, 0.93, 19.694], [7.856, 7.912, 24.241], [8.142, 6.037, 21.704], [9.005, 4.963, 23.228], [5.522, 1.81, 22.241], [8.586, 7.718, 20.059], [2.546, 1.97, 22.592], [4.726, 5.251, 21.82], [0.702, 10.094, 20.15], [2.161, 4.876, 23.072], [2.81, -0.147, 23.834], [8.314, 8.867, 21.759], [6.217, 3.732, 22.086], [2.799, 3.958, 16.418], [3.312, 9.504, 21.493], [5.791, 0.076, 20.302], [10.088, 6.623, 23.714], [4.005, 8.79, 23.304], [4.874, 4.245, 16.475], [4.819, 8.828, 19.911], [4.462, 3.511, 24.149], [5.323, -0.129, 23.794], [7.85, 3.151, 23.133], [6.628, 7.524, 19.873], [-0.018, 7.068, 20.259], [7.403, 6.546, 15.811], [1.099, 8.73, 17.291], [9.217, 1.656, 23.011], [7.73, 1.243, 18.511], [0.038, 0.206, 23.622], [6.78, 5.029, 17.178], [1.721, 2.374, 17.393], [6.659, -0.029, 22.168], [10.332, 4.917, 19.467], [2.72, 6.189, 14.908], [2.708, 7.204, 23.53], [1.519, 0.074, 22.101], [3.108, 9.01, 18.953], [1.125, 6.681, 22.323], [5.63, 8.625, 21.901], [0.212, 1.687, 21.478], [-0.108, 4.941, 21.645], [0.667, 8.65, 22.437], [3.861, 8.553, 15.631], [6.309, 6.759, 11.866], [0.841, 6.147, 11.832], [8.464, 2.822, 15.276], [1.006, 5.679, 16.213], [1.598, 6.148, 18.367], [6.54, 1.838, 14.917], [0.683, 4.176, 14.434], [7.583, 7.95, 17.071], [8.589, 3.032, 17.564], [10.201, 10.164, 15.299], [7.419, 5.132, 13.69], [5.364, 1.84, 18.967], [5.825, 4.116, 11.287], [5.336, 9.913, 17.972], [5.938, 2.531, 16.898], [2.835, 3.894, 13.974], [3.234, 1.552, 18.369], [3.098, 9.956, 16.996]]}, "run_times": ["melt and quench of 2 cells with the learned potential PET-MAD, 64 runs (162 atoms): 2,376 to 4,956 s each on 4 vCPUs (AMD EPYC, Intel Xeon).", "r²SCAN relaxation, 126 runs (162 atoms): 130 to 880 s each on 16 vCPUs (AMD EPYC, Intel Xeon).", "HSE06 single point, 4 runs (162 atoms): 788 to 1,684 s each on 16 vCPUs (Intel Xeon)."]}